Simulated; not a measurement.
{"formula": "Ca3Ni4In2", "space_group": "C2/m", "property": "plasma frequency and Fermi velocity", "method": {"name": "r²SCAN", "program": "The DFT code and BoltzTraP2 26.3.1", "known_error": "In our tests on 28 metals, its plasma frequencies missed the measured ones by 13% in the median and were mostly too high, most of all in the magnets Fe and FeSn, at 1.7 and 2.6 times the measured."}, "notes": ["BoltzTraP2 interpolated the bands from 2393 irreducible k-points. The sums over the Fermi surface are at 300 K, without spin–orbit coupling. The plasma frequency is Drude's, unscreened. All electrons are taken to have one mean free path λ, which isn't calculated. Correlations that make electrons heavier are left out."], "structure": {"cell": {"a": 10.322, "b": 4.282, "c": 8.412, "beta": 99.53}, "sites": [["Ca", "2a", 0, 0, 0], ["Ca", "4i", 0.3731, 0, 0.6197], ["Ni", "4i", 0.0798, 0, 0.6245], ["Ni", "4i", 0.2541, 0, 0.9205], ["In", "4i", 0.3222, 0, 0.2277]], "relaxed_in": "r²SCAN", "starting_structure": "a calculated one from the Open Quantum Materials Database"}, "values": {"plasma_frequency_eV": 4.03, "rms_fermi_velocity_1e5_m_per_s": 4.34, "resistivity_times_mean_free_path_1e-16_ohm_m2": 14.2, "lowest_plasma_frequency_eV": 2.63, "highest_plasma_frequency_eV": 5.2, "resistivity_times_mean_free_path_along_best_axis_1e-16_ohm_m2": 9.22, "resistivity_times_mean_free_path_along_worst_axis_1e-16_ohm_m2": 31.5}, "ground_state": {"method": "r²SCAN", "program": "dft", "energy_above_hull_meV_per_atom": 72, "magnetic_order": "none"}, "notes_on_the_results": {"notes": ["The plasma frequency is 5.20 eV along b, 3.85 at 23° from the normal to the ab plane and 2.63 at 12° from [10−1], with a root mean square of 4.03. On their own k-mesh, these sums have 0.67 states per eV and atom at the Fermi level.", "The resistivity times λ is 9.22 × 10⁻¹⁶ Ω m² along b, 14.0 at 23° from the normal to the ab plane and 31.5 at 12° from [10−1], with a harmonic mean of 14.2."]}, "run_times": {"this_property": ["r²SCAN single point with band energies, 8 runs (9 atoms, 240 k-points): from 15 s (bands at 128 k-points) to 28 s (bands at 1,196 k-points) on 16 vCPUs (AMD EPYC), summing to 2.9 min.", "BoltzTraP2, band interpolation and Boltzmann transport, 4 runs (9 atoms, 6 bands): from 3 s (128 irreducible k-points) to 22 s (2,393 irreducible k-points) on 4 vCPUs (AMD EPYC), summing to 33 s.", "Together these used 48 vCPU-minutes."]}}